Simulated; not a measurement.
{"formula": "LaMoPO", "space_group": "P4/nmm", "property": "electric field gradients and quadrupole couplings", "method": {"name": "r²SCAN", "program": "dft", "known_error": "In our tests on 74 crystals, 83 quadrupole couplings of various elements lay typically 10% from the measured ones, and within 25% four times in five, though small ones can be far off."}, "notes": ["The gradients are for atoms at rest. Vzz is the tensor's principal value of largest size. A coupling is the size of eQVzz/h, for the isotope's tabulated quadrupole moment Q (Stone, IAEA, INDC(NDS)-0833, 2021)."], "caution": "Some of these results are doubtful; see the notes after them.", "values": {"sites": {"La": {"Vzz_1e21_V_per_m2": -1.39, "asymmetry": 0.0, "Vzz_axis": "along c", "isotope": "139La", "quadrupole_coupling_size_MHz": 6.93, "highest_NQR_line_MHz": 1.48}, "Mo": {"Vzz_1e21_V_per_m2": 1.03, "asymmetry": 0.0, "isotope": "95Mo", "quadrupole_coupling_size_MHz": 0.547, "highest_NQR_line_MHz": 0.164}, "P": {"Vzz_1e21_V_per_m2": -2.95, "asymmetry": 0.0}, "O": {"Vzz_1e21_V_per_m2": 1.22, "asymmetry": 0.0, "isotope": "17O", "quadrupole_coupling_size_MHz": 0.755, "highest_NQR_line_MHz": 0.227}}}, "structure": {"origin_choice": 2, "cell": {"a": 3.926, "c": 9.349}, "sites": [["La", "2c", 0.25, 0.25, 0.3623], ["Mo", "2a", 0.75, 0.25, 0], ["P", "2c", 0.25, 0.25, 0.8332], ["O", "2b", 0.75, 0.25, 0.5]], "relaxed_in": "r²SCAN", "starting_structure": "a calculated one from the Open Quantum Materials Database"}, "ground_state": {"method": "r²SCAN", "program": "dft", "energy_above_hull_meV_per_atom": 20, "magnetic_order": "none"}, "notes_on_the_results": {"notes": ["At Mo, P and O, a coarser mesh of k-points may change the gradient by up to a quarter, or by 0.04 × 10²¹ V/m² where it is small."]}, "run_times": {"this_property": ["r²SCAN single point with electric field gradients (8 atoms, 2,700 k-points): 14 s on 16 vCPUs (Intel Xeon).", "r²SCAN single point with electric field gradients (8 atoms, 1,280 k-points): 41 s on 4 vCPUs (Intel Xeon).", "Together these used 6.5 vCPU-minutes."]}}